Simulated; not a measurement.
{"formula": "Rb2SmAcTe4", "space_group": "P2/m", "property": "refractive index and optical absorption", "method": {"name": "r²SCAN+rVV10 by independent particles, moved to HSE06's gap, without excitons, local fields, phonons or spin–orbit coupling", "program": "our DFT code", "known_error": "We have no test with 4f electrons held in the core, and in our tests on 54 other crystals with direct gaps over 1.2 eV, it missed the refractive index measured below the gap by 3% on average."}, "notes": ["If p, d or f levels of Te form a band edge, spin–orbit coupling mixes them, which can brighten a weak or forbidden transition, though not one that parity forbids, and can shrink the spread between polarisations. The 4f electrons of Sm are held in the core, so every transition from or to them is missing, and the real crystal can absorb light below these onsets.", "The onsets share the error of HSE06's gap. In our tests on six semiconductors with 4f electrons in the core, HSE06's gap was narrower than the measured one, mostly an edge of absorption, by 0.35 eV on average and by up to 0.6.", "The remaining notes are on the crystal's structure and ground state.", "Sm is calculated as trivalent, with its 4f electrons held in the core, so their moment and levels are left out. Its PAW file is pslibrary's, regenerated with an added f projector that was set by agreement with VASP.", "Sm's empty 4f level may really lie below the conduction band, and narrow the gap.", "The gap in r²SCAN+rVV10 is typically 20 to 30% too narrow, by our tests.", "With spin–orbit coupling a gap in r²SCAN+rVV10 is usually too narrow, so it needn't be nearer the real one than the gap without.", "The ground state's values with spin–orbit coupling are our DFT code's without it, plus the changes that VASP finds in r²SCAN, since our DFT code can't add it with our PAW files that hold 4f electrons in the core."], "caution": "Some of these results are doubtful; see the notes after them.", "structure": {"cell": {"a": 8.158, "b": 4.7, "c": 8.87, "beta": 107.76}, "sites": [["Rb", "1a", 0, 0, 0], ["Rb", "1e", 0.5, 0.5, 0], ["Sm", "1f", 0, 0.5, 0.5], ["Ac", "1g", 0.5, 0, 0.5], ["Te", "2m", 0.2234, 0, 0.7074], ["Te", "2n", 0.2486, 0.5, 0.286]], "relaxed_in": "r²SCAN+rVV10", "starting_structure": "a calculated one from the Alexandria database"}, "values": {"refractive_index_at_long_wavelengths": 2.4, "electronic_permittivity": 5.76, "refractive_index_at_589_nm": 2.67, "refractive_index_at_589_nm_by_polarisation": {"perpendicular to the ab plane": 2.5, "along b": 2.74, "along a": 2.74}, "birefringence_at_long_wavelengths": 0.139, "birefringence_at_589_nm": 0.24, "abbe_number": null, "onset_of_direct_absorption_at_1_per_μm_eV": 2.67, "onset_above_band_gap_eV": 0.48, "onset_of_direct_absorption_at_10_per_μm_eV": 2.88, "direct_absorption_at_589_nm_per_μm": 0, "efficiency_of_an_ideal_solar_cell_0.5_μm_thick_by_direct_absorption_percent": 8.4}, "ground_state": {"method": "r²SCAN+rVV10", "program": "our DFT code", "energy_above_hull_meV_per_atom": 11, "magnetic_order_without_4f_moments": "none"}, "notes_on_the_results": {"notes": ["Every transition is moved up by 0.37 eV, which makes the least direct gap 2.21 eV, as in HSE06. The band gap in HSE06 is 2.19 eV, and without phonons nothing is absorbed between the two.", "The transition across r²SCAN+rVV10's least direct gap, at Γ, is weak: its Kane energy 2|p|²/m is 0.04 eV, as a mean over polarisations. That is summed over the 2 transitions within about 0.03 eV of the lowest. The first transition at that point whose mean Kane energy is 1 eV or more lies 0.60 eV higher.", "Direct absorption that is under 1 per μm, but can still matter in a thick piece, begins at the least direct gap of 2.21 eV.", "Some polarisation reaches 1 per μm at 2.62 eV, and at 2.78 eV all of them do, a spread of 0.16 eV. The first polarisation lies along b and the last perpendicular to the ab plane, 90° apart.", "Up to 9 eV, the mean ε₂, smoothed by 0.1 eV, has peaks of 8.1 at 3.3 eV and 8.8 at 5.8 eV.", "The mean index rises by 0.3337 from 656 to 486 nm, for an Abbe number of 5.0, which doesn't count, since the crystal absorbs at or near those wavelengths.", "Sunlight (AM1.5G) offers 10.9 mA/cm² above the band gap of 2.19 eV, of which a film 500 nm thick on a mirror, with no reflection at its front, absorbs 4.9. With only the radiative loss of a perfect absorber with that gap, a film's efficiency would be 8.4%.", "Spin–orbit coupling, which is left out, narrows the least direct gap by an estimated 0.29 eV, and may move the onsets by as much. The absorption at 589 nm could then be much stronger.", "The remaining notes are on the crystal's structure and ground state.", "The ground state's band edges weren't searched for again with spin–orbit coupling, so its gap with that may be too wide."]}, "run_times": {"this_property": ["Our DFT code, HSE06 single point with band energies (8 atoms, 45 k-points, bands at 6 k-points): 4.8 min on 32 vCPUs (Intel Xeon).", "Our DFT code, r²SCAN+rVV10 single point with independent-particle optics, 2 runs (8 atoms, 54 k-points): 79 s (1 k-point for the optics, 35 empty bands) and 22 min (72 empty bands, k·p interpolation between the k-points) on 4 vCPUs (Intel Xeon).", "Together these used 4.2 vCPU-hours."]}}